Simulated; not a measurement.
{"formula": "TmMn12", "space_group": "I-4m2", "property": "dilute substitutional solute", "of": {"solute": "Al"}, "method": {"name": "r²SCAN supercell, relaxed in a fixed cell and corrected for its strain", "program": "our DFT code", "known_error": "In pure non-magnetic metals, plain r²SCAN missed 22 measured heats of solution by 0.13 eV on average and up to 0.5, 32 changes of volume by 0.6 Å³ and up to 3.8, with transition metals' the worst, and 18 bindings with a vacancy by 0.07 eV and up to 0.2, and all three heats at saturation were 0.3 to 0.7 eV too high; no compound was checked; no magnet was checked in this functional."}, "notes": ["One atom of Al took the place of one of Mn or Tm in an antiferromagnetic supercell of 52 atoms that repeats every 10.0 Å, and the atoms were relaxed in the fixed cell. Each of four unlike sites was calculated.", "No site between the atoms was calculated. Each cell was relaxed again after the Al had been pushed 0.3 Å off its place, so that no symmetry could hold it. That gained no more than 0.02 eV. A lower form may still have been missed. Zero-point motion and the entropy of vibrations are left out. The 4f electrons of Tm are held in the core, so their moments are left out, and their number can't change.", "An element's sites are numbered in the order in which the structure lists them.", "The remaining notes are on the crystal's structure and ground state.", "Tm is calculated as trivalent, with its 4f electrons held in the core, so their moment and levels are left out. Its PAW file is pslibrary's, regenerated with an added f projector that was set by agreement with VASP.", "A non-collinear magnetic order, of which none was calculated, may be lower.", "r²SCAN can give a metal moments that are too large, or that the real one lacks, and can choose the wrong order.", "r²SCAN's large moments on Mn made several metals' volumes over 5% too large in our tests."], "caution": "The crystal's structure or ground state is in some doubt; see the notes after the results.", "structure": {"cell": {"a": 9.02, "c": 5.023}, "sites": [["Tm", "2a", 0, 0, 0], ["Mn", "8h", 0.2465, 0.7465, 0.25], ["Mn", "8i", 0.222, 0, 0.5274], ["Mn", "8i", 0.3513, 0, 0.0354]], "relaxed_in": "r²SCAN", "starting_structure": "a calculated one from the Materials Project"}, "values": {"replaces": "Mn", "site": ["Mn", "8i", 0.3513, 0, 0.0354], "heat_of_solution_from_its_element_eV": -0.62, "chemical_potential_of_the_replaced_atom_for_that_heat_from_its_element_eV": 0.0, "heat_of_solution_at_saturation_eV": 0.15, "change_of_volume_Å3_per_solute_atom": -1.4}, "ground_state": {"method": "r²SCAN", "program": "our DFT code", "energy_above_hull_meV_per_atom": 3, "magnetic_order_without_4f_moments": "antiferromagnetic", "kind_of_order_is_decided_in_this_method": false}, "notes_on_the_results": {"notes": ["Its heat of solution on Mn3 is −0.62 eV, counted from fcc Al (space group Fm-3m), so dissolving it gives off heat. That is for the growth of the host that favours the solute most, with a chemical potential, counted from the element at 0 K, of 0.00 eV for Mn, in equilibrium with elemental Mn. The heat would be −0.53 eV on Mn1, −0.49 eV on Mn2 and 1.65 eV on Tm, in the growth that favours each. At saturation the heat on Mn3 is 0.15 eV, with chemical potentials, counted from the elements at 0 K, of −0.77 eV for Al and 0.00 eV for Mn, in equilibrium with elemental Mn, solid TmMn₅ (structure by analogy) and solid Tm₃Mn₆Al₂ (structure by analogy). That heat depends on how stable solid TmMn₅ and solid Tm₃Mn₆Al₂ really are, for which only a predicted structure was used. The higher the heat at saturation, the less dissolves.", "With the Al on Mn3, relaxing moves the nearest atoms: 11 Mn by between 0.06 Å inwards and 0.05 Å outwards; 1 Tm by 0.06 Å inwards. The Al ends 0.05 Å off the site, and as nearest neighbours has 11 Mn at 2.64 to 2.89 Å and 1 Tm at 3.15 Å. By the cell's stress and the host's bulk modulus, each atom of Al would shrink the crystal by 1.4 Å³, or 9% of a mean atom's volume. The Al itself has next to no moment. The cell has a net moment of 3.85 μB.", "On Mn1 the Al would change the volume by +0.1 Å³, and has 10 Mn at 2.54 to 2.79 Å. On Mn2 it would change the volume by +0.0 Å³, and has 10 Mn at 2.58 to 2.89 Å. On Tm it would change the volume by −9.1 Å³, and has 20 Mn at 3.00 to 3.48 Å.", "The remaining notes are on the crystal's structure and ground state.", "The crystal's relaxation began in space group I4/mmm with 13 atoms in the primitive cell, and didn't keep that symmetry.", "The magnetic order is undecided, since the runs disagree on how the lowest states rank.", "Against the structure on which the magnetic orders were first compared, the lowest one's relaxation strains the crystal by up to 1.9% and shifts atoms by up to 0.18 Å."]}, "run_times": {"this_property": ["Choice of a supercell: 2 s on 16 vCPUs (AMD EPYC).", "Our DFT code, r²SCAN single point, 7 runs (spin-polarised): from 2.2 min (26 atoms, 384 k-points) to 18 min (52 atoms, 192 k-points) on 16 vCPUs, summing to 56 min.", "Our DFT code, r²SCAN relaxation in a fixed cell, 12 runs (52 atoms, 3×3×3 k-mesh, spin-polarised): from 87 s (5 steps) to 10 min (6 steps) on 16 vCPUs, summing to 49 min.", "Together these used 28 vCPU-hours.", "Its runs, timed or not, include those on the perfect crystal, but not any shared ones behind its elements' energies and its competing phases."]}}